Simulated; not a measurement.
{"formula": "Co4Au2Si7", "space_group": "C2/m", "property": "Mössbauer parameters", "of": {"nucleus": "197Au"}, "method": {"name": "r²SCAN", "program": "dft", "known_error": "Those of linear gold(I) were 11 to 38% too small, and those of square-planar gold(III) up to 1.9 mm/s off, most of all where the measured one is near zero."}, "notes": ["Spin–orbit coupling is left out, which can move the gradients at and beside Au. In our tests it moved some heavy elements' by next to nothing, and Bi's in Bi₂Se₃ by over half.", "Where the asymmetry is near 1, the signs and Vzz's axis say little.", "The remaining notes are on the crystal's structure and ground state.", "r²SCAN puts the magnetic metals Cr, Fe and Co too low in energy beside many of their compounds, so one that has been made can seem unstable, most of all where that element is among its competing phases."], "structure": {"cell": {"a": 12.68, "b": 3.702, "c": 7.91, "beta": 108.67}, "sites": [["Co", "4i", 0.1603, 0, 0.5856], ["Co", "4i", 0.5004, 0, 0.8382], ["Au", "4i", 0.3071, 0, 0.9021], ["Si", "2a", 0, 0, 0], ["Si", "4i", 0.0051, 0, 0.3395], ["Si", "4i", 0.3454, 0, 0.5904], ["Si", "4i", 0.3478, 0, 0.2463]], "relaxed_in": "r²SCAN", "starting_structure": "a guess, made by putting other elements into another crystal's structure, and relaxing or resizing it with learned potentials"}, "values": {"sites": {"Au": {"isomer_shift_mm_per_s": null, "quadrupole_splitting_mm_per_s": -3.78, "Vzz_1e21_V_per_m2": -31.7, "asymmetry": 0.9, "Vzz_axis": "towards a neighbouring Co"}}}, "ground_state": {"method": "r²SCAN", "program": "dft", "energy_above_hull_meV_per_atom": 72, "magnetic_order": "none"}, "notes_on_the_results": {"notes": ["The parameters are for atoms at rest. Velocities are for the γ ray of 77.3 keV. The splitting has the sign of eQVzz, for the ground level's tabulated quadrupole moment Q of +547 mb (Stone, IAEA, INDC(NDS)-0833, 2021).", "At Au the isomer shift comes out as +1.72 mm/s.", "By Löwdin's projections in the DFT code, Au's d orbitals hold 9.58 electrons, and dxy + dx²−y² − (dxz + dyz)/2 − dz² is +0.07, with z along the axis of Vzz. These counts move charge from anions to cations, so they compare only between sites with like neighbours, and to about 0.03 electron. A positive imbalance makes Vzz more positive, but uneven p orbitals, which aren't counted, often outweigh it.", "The isomer shift is against a source in Pt, from the density at the nucleus by a straight line that is fitted to the measured shifts of 12 sites. It misses those by nearly a fifth of their range, so the shift isn't given as a value."]}, "run_times": {"this_property": ["r²SCAN single point with electric field gradients (13 atoms, 1,152 k-points): 68 s on 4 vCPUs (Intel Xeon).", "r²SCAN single point with electric field gradients on a coarser k-mesh as a check (13 atoms, 525 k-points): 40 s on 4 vCPUs (Intel Xeon).", "r²SCAN single point (13 atoms, 525 k-points): 19 s on 16 vCPUs (AMD EPYC).", "Together these used 12 vCPU-minutes."]}}